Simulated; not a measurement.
{"formula": "HgSb4S8", "space_group": "C2/c", "property": "the electronic and static permittivities, Born charges and optical vibrations at Γ", "method": {"name": "the dielectric response, starting from the crystal as relaxed in r²SCAN+D4", "program": "our DFT code", "run_in": "r²SCAN+D4", "as_run": ["Our DFT code calculated the response to a field by perturbation theory in r²SCAN, and the vibrations at Γ from displacements in r²SCAN+D4, for the relaxed crystal."], "by_quantity": ["birefringence: r²SCAN, of the electrons alone, at long wavelengths; in size", "electronic permittivity: r²SCAN", "refractive index: r²SCAN, of the electrons alone, at long wavelengths"], "in_general": "Perturbation theory gives the electronic permittivity and, except in most magnets, the Born charges. Where it can't take the ground state's functional, another stands in. Harmonic vibrations give the ions' part. Against measurements, r²SCAN's electronic permittivity was typically 5% off (HSE06's 2%), at worst 31% high or 66% low, and the top frequency 3%. Across 120 crystals, r²SCAN's static permittivity was typically 4% off below 20, and 21% above. Our DFT code gives the electrons' response and force constants. A repeat uses VASP. Our own scripts take slopes where runs give only forces or Berry phases, impose symmetry and sum rules, find the modes, and apply Gonze and Lee's formulas."}, "notes": ["Our DFT code calculated the response to a field by perturbation theory in r²SCAN, and the vibrations at Γ from displacements in r²SCAN+D4, for the relaxed crystal."], "caution": "Some of these results are doubtful; see the notes after them.", "structure": {"cell": {"a": 21.776, "b": 3.948, "c": 30.35, "beta": 104.08}, "sites": [["Hg", "4a", 0, 0, 0], ["Hg", "4e", 0, 0.5034, 0.25], ["Sb", "8f", 0.074, 0.0336, 0.8692], ["Sb", "8f", 0.0741, 0.47, 0.1191], ["Sb", "8f", 0.2145, 0.4602, 0.0423], ["Sb", "8f", 0.2145, 0.0656, 0.792], ["S", "8f", 0.0388, 0.0039, 0.6718], ["S", "8f", 0.0386, 0.4966, 0.4219], ["S", "8f", 0.092, -0.0034, 0.5595], ["S", "8f", 0.0918, 0.5002, 0.3097], ["S", "8f", 0.1825, 0.4776, 0.2286], ["S", "8f", 0.1826, 0.0089, 0.9787], ["S", "8f", 0.2228, 0.0148, 0.6485], ["S", "8f", 0.2226, 0.4905, 0.8986]], "relaxed_in": "r²SCAN+D4", "starting_structure": "a measured one from the Crystallography Open Database"}, "values": {"electronic_permittivity": "9.9 (in r²SCAN)", "static_permittivity": 71.2, "refractive_index": "3.147 (in r²SCAN)", "birefringence": "0.626 (in r²SCAN)", "lowest_optical_vibration_at_Γ_in_cm⁻¹": 18, "highest_vibration_at_Γ_without_the_longitudinal_shift_in_cm⁻¹": 483, "highest_vibration_at_Γ_with_the_longitudinal_shift_in_cm⁻¹": 483}, "notes_on_the_results": {"notes": ["Electronic permittivity ε∞, with the ions held: 11.59 along b, and from 7.72 to 10.41 in the plane of a and c, with a mean of 9.90. Well below the gap and above the vibrations, the mean gives a refractive index of 3.147, and the birefringence is 0.626. Light that passes straight through the layers has indices of 3.215 and 3.404, which differ by 0.189.", "Born charges in e, as means over directions, with their range over an element's sites: Hg +1.59, Sb +4.35 to +4.55, S −2.67 to −1.85.", "Static permittivity, with the ions free and the cell held: 181 along b, and from 11.6 to 20.9 in the plane of a and c, with a mean of 71.2. For a field straight across the layers it is 12.1. Of the 61.3 that the ions add to the mean, 20.4 comes from the vibration at 81 cm⁻¹ (kinetic energy 63% S, 26% Sb and 11% Hg), 20.1 from that at 37 cm⁻¹ (49% Hg and 44% Sb) and 6.51 from that at 32 cm⁻¹ (47% Sb, 37% Hg and 16% S). The lowest vibration that adds 0.1 or more is at 22 cm⁻¹ (48% Sb, 26% S and 26% Hg), and adds 0.32. The polar vibrations' mean frequency, weighted by what each adds and taken over inverse squares, is 46 cm⁻¹.", "Optical vibrations at Γ, without the longitudinal shift, run from 18 to 483 cm⁻¹, and number 153. The lowest one's kinetic energy is 71% Sb, 17% S and 12% Hg, and the highest one's 100% S. With the field that a long polar wave brings, the highest frequency in any direction is 483 cm⁻¹.", "The lowest frequency is too near zero to tell whether the crystal would distort, since for such a vibration a real one under 20 cm⁻¹ can't be told from an imaginary one."], "on_the_method": {"caveats": ["The lowest frequency is too near zero to tell whether the crystal would distort, since for such a vibration a real one under 20 cm⁻¹ can't be told from an imaginary one."]}}, "run_times": {"this_calculation": ["Our DFT code, r²SCAN+D4 finite-difference Γ-point phonons with their ground state (52 atoms, 20 k-points): 99 min on 16 vCPUs (Intel Xeon).", "Our DFT code, r²SCAN DFPT permittivity and Born charges with their ground state (52 atoms, 20 k-points, 20-point k-mesh for the density and further k-points of its own for the field's response): 9.2 min on 16 vCPUs (Intel Xeon).", "Together these used 29 vCPU-hours."]}}